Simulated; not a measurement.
{"material": "amorphous Y₀.₆Ti₀.₄O₁.₇ on monolayer MoS₂", "family": "amorphous insulators on monolayer channels", "design": {"channel": "MoS2", "host": "Y", "guest": "Ti", "share": 0.4, "nitrogen": 0}, "what": "one periodic stack of amorphous Y₀.₆Ti₀.₄O₁.₇ and monolayer MoS₂, with two interfaces", "formula": "Mo12Ti16Y24H8O72S24", "method": "A stack is periodic, with one perfect trigonal prismatic sheet of 12 formula units between the two faces of a film of the insulator. The film was melted and quenched alone by the learned potential PET-MAD, with every mass set to 25 u, and four hydrogens on each face, which extra anions balance (two H₂O in an oxide). Restraints kept it within 21 Å, the anions apart, and each hydrogen on an anion near its face. That potential, with D3's dispersion, laid the sheet on the film and set the stack's height. Then r²SCAN+rVV10 relaxed its atoms for up to about eight steps at Γ, and r²SCAN at one other k-point lined up the sheet and the film's middle by the potentials at their atoms. The insulator's edges are medians over 6 cells of the glass alone, which PET-MAD quenched and r²SCAN relaxed. They are from PBE0 with 1/ε∞ of exact exchange, in one snapshot of PET-MAD's zero-point and 300 K vibrations. The sheet is cut from the 2H crystal, as r²SCAN+rVV10 relaxes that. Its edges are the free sheet's in HSE06, each moved as spin–orbit coupling moves r²SCAN's. The code is our DFT code, but for the crystal, the spin–orbit shifts and the glass's ε∞, which are VASP's.", "check_against_measurements": {"summary": "This method failed its check, against 20 barriers for holes by photoemission on MoS₂ and WS₂ of one or more layers. A change of insulator was 1.31 eV off (root mean square), where 0.5 was allowed and predicting no change gives 1.28. The values were 1.0 eV off, and the worst, one each of TiO₂ and ZnO, 2.5 eV. Three changes of channel on silica were 0.95 eV off, against 0.57. Six conduction edges by internal photoemission were from 0.4 eV too low to 1.4 eV too high. These figures are from before hydrogen was tethered to the anions in the melt. The channel's gap, which the barrier for electrons subtracts, is unchecked, as are the density, the permittivity and the bonds.", "properties": {}}, "caveats": ["The barriers rest on the dipoles of the film's faces, which the potential and the assumed amount of hydrogen set, and the standard errors leave that out. The potential feels no long-range field, and nothing keeps a film unpolarised. So a stack's barriers are for the film's middle, between faces whose own can differ by 2 eV. An insulator that is grown on a sheet may meet it quite differently, and its screening of the sheet's gap isn't included.", "A stack has a gap if r²SCAN gives it over 0.3 eV at its one k-point. The others are averaged in, and the mean is unsound if they are the majority.", "By our own rule, a cell is partly crystallised if its cations' strongest Bragg peak is over half a perfect crystal's. Glassy ones have 0.15 to 0.4 of it, and some lie between.", "The hybrid's gaps of these glasses can miss those of real films by about 2 eV either way. Silica's is 9.9 eV against a measured 8.9 (Afanas'ev and Stesmans, 2000).", "The quick quench leaves defects in some films, such as molecules of water, or silicon with under four anions."], "this_stack": {"electron_barrier_ev": 2.436, "hole_barrier_ev": 0.945, "r2scan_gap_at_one_k_point_ev": 1.868}, "mean_of_all_stacks": {"electron_barrier_ev": 2.565, "hole_barrier_ev": 0.818, "percent_with_a_gap": 100.0}, "partly_crystallised": false, "strongest_bragg_peak_of_the_cations": 0.242, "closest_pair_across_without_hydrogen": {"atoms": "S–O", "angstrom": 2.82}, "hydrogens_on_no_anion": 0, "oxygens_with_two_or_more_hydrogens": 0, "quench_ps": 14.1, "structure_from_learned_potential": {"lattice_angstrom": [[11.0, 0.0, 0.0], [-5.5, 9.526, 0.0], [0.0, 0.0, 23.48]], "sites_fractional": [["Mo", 0.1599, 0.6471, 0.0587], ["S", 0.8284, 0.3147, 0.9915], ["S", 0.8234, 0.312, 0.1234], ["Mo", 0.3251, 0.9805, 0.0573], ["S", 0.9908, 0.6487, 0.994], ["S", 0.9906, 0.6477, 0.1241], ["Mo", 0.1599, 0.1474, 0.0576], ["S", 0.8249, 0.8128, 0.9906], ["S", 0.8228, 0.8138, 0.1231], ["Mo", 0.3272, 0.48, 0.0592], ["S", 0.9935, 0.1485, 0.9912], ["S", 0.9919, 0.1454, 0.1232], ["Mo", 0.4908, 0.8124, 0.0565], ["S", 0.1623, 0.4794, 0.9942], ["S", 0.1593, 0.4805, 0.1252], ["Mo", 0.4917, 0.3131, 0.0573], ["S", 0.1586, 0.9811, 0.9915], ["S", 0.1599, 0.982, 0.124], ["Mo", 0.6574, 0.6458, 0.057], ["S", 0.3259, 0.3145, 0.9917], ["S", 0.3263, 0.3124, 0.1244], ["Mo", 0.8239, 0.9796, 0.0564], ["S", 0.4904, 0.645, 0.9911], ["S", 0.4935, 0.6491, 0.1241], ["Mo", 0.6575, 0.1456, 0.0564], ["S", 0.3231, 0.8121, 0.9911], ["S", 0.3273, 0.8155, 0.1237], ["Mo", 0.8234, 0.4792, 0.0579], ["S", 0.4913, 0.1469, 0.9906], ["S", 0.4923, 0.1466, 0.1231], ["Mo", 0.992, 0.8165, 0.0582], ["S", 0.6586, 0.4793, 0.991], ["S", 0.6571, 0.4797, 0.1238], ["Mo", 0.9936, 0.3137, 0.0584], ["S", 0.6572, 0.979, 0.9898], ["S", 0.656, 0.9786, 0.1218], ["O", 0.7929, 0.0906, 0.2317], ["O", 0.6317, 0.7996, 0.2822], ["O", 0.8438, 0.6095, 0.2948], ["Y", 0.7487, 0.9855, 0.6507], ["O", 0.426, 0.1871, 0.3731], ["O", 0.4059, 0.307, 0.5225], ["Y", 0.1978, 0.6699, 0.8209], ["O", 0.8529, 0.5408, 0.6196], ["O", 0.9931, 0.3704, 0.6563], ["O", 0.2064, 0.1398, 0.5898], ["O", 0.3126, 0.0051, 0.6909], ["O", 0.5299, 0.5528, 0.7492], ["O", 0.679, 0.8765, 0.5654], ["Y", 0.2442, 0.016, 0.5295], ["Y", 0.7565, 0.8199, 0.4867], ["O", 0.0885, 0.0046, 0.7622], ["O", 0.134, 0.7986, 0.4936], ["O", 0.9588, 0.8813, 0.447], ["Y", 0.5935, 0.0441, 0.5294], ["O", 0.5596, 0.5086, 0.3292], ["Y", 0.2486, 0.7024, 0.3235], ["O", 0.5401, 0.1155, 0.7763], ["Ti", 0.0452, 0.7819, 0.4237], ["O", 0.4371, 0.0711, 0.4722], ["Y", 0.9287, 0.0763, 0.778], ["O", 0.257, 0.7346, 0.7257], ["O", 0.5413, 0.6231, 0.5138], ["Ti", 0.4182, 0.2884, 0.4407], ["Ti", 0.6551, 0.6927, 0.8072], ["O", 0.1104, 0.8144, 0.821], ["Ti", 0.3698, 0.3027, 0.6149], ["O", 0.7738, 0.1024, 0.8416], ["Y", 0.7247, 0.4552, 0.3645], ["Y", 0.1068, 0.0008, 0.6654], ["O", 0.2809, 0.2649, 0.6874], ["Ti", 0.9753, 0.7783, 0.2808], ["Y", 0.8814, 0.3457, 0.5762], ["Ti", 0.9656, 0.6839, 0.5653], ["Y", 0.1852, 0.3075, 0.5026], ["O", 0.3749, 0.9317, 0.5781], ["O", 0.9655, 0.7581, 0.7052], ["O", 0.2441, 0.5343, 0.4789], ["Ti", 0.3256, 0.8609, 0.6561], ["O", 0.739, 0.0318, 0.4588], ["Ti", 0.7984, 0.954, 0.2729], ["O", 0.9186, 0.8975, 0.2496], ["Y", 0.0325, 0.5701, 0.6942], ["O", 0.0779, 0.539, 0.8941], ["O", 0.4994, 0.2502, 0.6177], ["O", 0.8431, 0.8669, 0.8123], ["O", 0.1067, 0.5172, 0.3607], ["O", 0.8107, 0.6639, 0.5287], ["O", 0.7419, 0.0702, 0.7349], ["Y", 0.4369, 0.6862, 0.7149], ["O", 0.0086, 0.5501, 0.5284], ["Ti", 0.9645, 0.8037, 0.7812], ["O", 0.8418, 0.0316, 0.3458], ["O", 0.7818, 0.627, 0.7832], ["O", 0.3834, 0.2416, 0.8135], ["O", 0.1395, 0.7685, 0.2544], ["Y", 0.9096, 0.3495, 0.851], ["O", 0.5394, 0.5059, 0.6144], ["O", 0.3582, 0.4101, 0.4248], ["O", 0.0078, 0.4998, 0.7816], ["O", 0.5575, 0.0095, 0.3672], ["O", 0.0394, 0.8645, 0.3477], ["O", 0.7013, 0.2805, 0.522], ["O", 0.7918, 0.2865, 0.3881], ["O", 0.9839, 0.2849, 0.517], ["O", 0.9242, 0.5996, 0.4137], ["Y", 0.0504, 0.0675, 0.3869], ["O", 0.6337, 0.7252, 0.4102], ["Y", 0.2291, 0.4074, 0.3503], ["O", 0.5771, 0.816, 0.7885], ["O", 0.0904, 0.2653, 0.826], ["O", 0.4013, 0.9011, 0.8425], ["Y", 0.5848, 0.1706, 0.6836], ["O", 0.0637, 0.2672, 0.4107], ["Ti", 0.7423, 0.1005, 0.3901], ["O", 0.2334, 0.3849, 0.5961], ["Y", 0.9903, 0.4232, 0.4417], ["O", 0.6074, 0.4125, 0.4428], ["O", 0.5046, 0.9116, 0.6779], ["O", 0.5816, 0.5776, 0.8622], ["Ti", 0.5515, 0.6832, 0.5921], ["O", 0.3304, 0.5685, 0.8197], ["O", 0.2472, 0.855, 0.3875], ["Ti", 0.6207, 0.0083, 0.7979], ["O", 0.1539, 0.7108, 0.6213], ["O", 0.3077, 0.5631, 0.2719], ["Y", 0.7147, 0.5784, 0.6859], ["O", 0.0397, 0.8682, 0.5872], ["Y", 0.2498, 0.6953, 0.5395], ["O", 0.7357, 0.3601, 0.8692], ["O", 0.7067, 0.1375, 0.6135], ["O", 0.6541, 0.7519, 0.6643], ["O", 0.2121, 0.1306, 0.4551], ["O", 0.6789, 0.38, 0.7201], ["Ti", 0.4326, 0.6419, 0.4542], ["O", 0.9846, 0.1141, 0.6784], ["Ti", 0.4128, 0.0249, 0.3983], ["O", 0.1822, 0.2001, 0.3148], ["Y", 0.3075, 0.0261, 0.7903], ["O", 0.4476, 0.7982, 0.4824], ["Ti", 0.134, 0.3264, 0.6608], ["O", 0.3919, 0.6438, 0.3719], ["Y", 0.3131, 0.3749, 0.7765], ["Ti", 0.5597, 0.6647, 0.3398], ["Y", 0.6371, 0.434, 0.5371], ["O", 0.2308, 0.4664, 0.712], ["Y", 0.6185, 0.3901, 0.8104], ["O", 0.3954, 0.6799, 0.6122], ["H", 0.1345, 0.7345, 0.2159], ["H", 0.2545, 0.1865, 0.2983], ["H", 0.3078, 0.5436, 0.232], ["H", 0.8673, 0.1602, 0.2085], ["H", 0.4126, 0.9158, 0.8831], ["H", 0.0425, 0.5807, 0.9207], ["H", 0.405, 0.5988, 0.8476], ["H", 0.1123, 0.239, 0.8623]]}, "structure_after_r2scan": {"lattice_angstrom": [[11.0, 0.0, 0.0], [-5.5, 9.526, 0.0], [0.0, 0.0, 23.48]], "sites_fractional": [["Mo", 0.1208, 0.5919, 0.0591], ["S", 0.7893, 0.2599, 0.9914], ["S", 0.7862, 0.2593, 0.1242], ["Mo", 0.2874, 0.9259, 0.0584], ["S", 0.9527, 0.594, 0.9938], ["S", 0.953, 0.5924, 0.1253], ["Mo", 0.1214, 0.0929, 0.0582], ["S", 0.7877, 0.7592, 0.9914], ["S", 0.7857, 0.7588, 0.1248], ["Mo", 0.288, 0.4255, 0.0592], ["S", 0.9546, 0.0931, 0.9916], ["S", 0.9547, 0.0917, 0.1245], ["Mo", 0.4542, 0.7589, 0.058], ["S", 0.1218, 0.4244, 0.9935], ["S", 0.121, 0.4254, 0.1259], ["Mo", 0.4547, 0.2593, 0.0578], ["S", 0.1207, 0.9259, 0.9918], ["S", 0.1216, 0.9273, 0.1251], ["Mo", 0.6208, 0.5921, 0.0578], ["S", 0.2877, 0.26, 0.9916], ["S", 0.2885, 0.2586, 0.125], ["Mo", 0.7871, 0.9255, 0.0579], ["S", 0.4534, 0.5915, 0.9916], ["S", 0.4553, 0.5932, 0.125], ["Mo", 0.6211, 0.092, 0.0577], ["S", 0.2867, 0.7585, 0.9921], ["S", 0.2882, 0.7595, 0.125], ["Mo", 0.7861, 0.4252, 0.0581], ["S", 0.4539, 0.0919, 0.9912], ["S", 0.4551, 0.0927, 0.1244], ["Mo", 0.9538, 0.7608, 0.059], ["S", 0.6209, 0.4258, 0.991], ["S", 0.6201, 0.4255, 0.1246], ["Mo", 0.9543, 0.2588, 0.059], ["S", 0.6205, 0.9249, 0.991], ["S", 0.6203, 0.9252, 0.1243], ["O", 0.7858, 0.0979, 0.2278], ["O", 0.6376, 0.8126, 0.2815], ["O", 0.8451, 0.6285, 0.2959], ["Y", 0.7612, 0.0025, 0.6502], ["O", 0.4365, 0.204, 0.373], ["O", 0.4173, 0.3237, 0.5225], ["Y", 0.2129, 0.687, 0.82], ["O", 0.8656, 0.5575, 0.6189], ["O", 0.0061, 0.3881, 0.6561], ["O", 0.2164, 0.1574, 0.5887], ["O", 0.3266, 0.0221, 0.691], ["O", 0.5436, 0.568, 0.7491], ["O", 0.6893, 0.8932, 0.565], ["Y", 0.2575, 0.0329, 0.5297], ["Y", 0.7666, 0.8369, 0.4866], ["O", 0.1034, 0.0215, 0.7622], ["O", 0.145, 0.8154, 0.4935], ["O", 0.9683, 0.8988, 0.4466], ["Y", 0.6059, 0.0618, 0.5287], ["O", 0.5609, 0.5179, 0.3292], ["Y", 0.2591, 0.7189, 0.324], ["O", 0.5541, 0.1321, 0.7761], ["Ti", 0.0549, 0.799, 0.4238], ["O", 0.4488, 0.086, 0.4716], ["Y", 0.9425, 0.0922, 0.7771], ["O", 0.2712, 0.7519, 0.7258], ["O", 0.5542, 0.6396, 0.5135], ["Ti", 0.427, 0.3041, 0.4404], ["Ti", 0.6697, 0.7089, 0.8068], ["O", 0.1238, 0.8295, 0.8208], ["Ti", 0.3824, 0.3197, 0.6137], ["O", 0.7886, 0.1179, 0.8412], ["Y", 0.7315, 0.47, 0.3651], ["Y", 0.1218, 0.0196, 0.6652], ["O", 0.2915, 0.2796, 0.6866], ["Ti", 0.9804, 0.7954, 0.2813], ["Y", 0.8919, 0.3638, 0.5767], ["Ti", 0.9782, 0.7014, 0.5641], ["Y", 0.1951, 0.322, 0.5032], ["O", 0.3885, 0.9488, 0.5779], ["O", 0.98, 0.7751, 0.7046], ["O", 0.256, 0.5498, 0.4799], ["Ti", 0.3395, 0.878, 0.6559], ["O", 0.7492, 0.0478, 0.4573], ["Ti", 0.8014, 0.9681, 0.2717], ["O", 0.9235, 0.9133, 0.2484], ["Y", 0.0463, 0.5888, 0.6934], ["O", 0.0956, 0.5526, 0.8938], ["O", 0.5111, 0.2663, 0.617], ["O", 0.8569, 0.883, 0.811], ["O", 0.1197, 0.535, 0.3625], ["O", 0.8229, 0.6822, 0.5283], ["O", 0.7577, 0.0893, 0.7344], ["Y", 0.4507, 0.7032, 0.7148], ["O", 0.0216, 0.5666, 0.528], ["Ti", 0.979, 0.8205, 0.7805], ["O", 0.852, 0.0516, 0.3429], ["O", 0.7951, 0.643, 0.7823], ["O", 0.3993, 0.2597, 0.8127], ["O", 0.1402, 0.7751, 0.2556], ["Y", 0.9265, 0.3662, 0.8481], ["O", 0.5529, 0.5225, 0.614], ["O", 0.3673, 0.4256, 0.4253], ["O", 0.0223, 0.5174, 0.7807], ["O", 0.5652, 0.0234, 0.3656], ["O", 0.0476, 0.8819, 0.3472], ["O", 0.7136, 0.2984, 0.5211], ["O", 0.8005, 0.3017, 0.3874], ["O", 0.9945, 0.3008, 0.5178], ["O", 0.9338, 0.6165, 0.4136], ["Y", 0.0586, 0.0845, 0.387], ["O", 0.6493, 0.7386, 0.4094], ["Y", 0.2402, 0.4242, 0.35], ["O", 0.5928, 0.8334, 0.7878], ["O", 0.104, 0.2817, 0.8249], ["O", 0.4133, 0.9154, 0.8419], ["Y", 0.5968, 0.187, 0.6831], ["O", 0.0751, 0.2842, 0.4112], ["Ti", 0.7497, 0.1156, 0.3888], ["O", 0.2478, 0.4041, 0.5956], ["Y", 0.9996, 0.4379, 0.4422], ["O", 0.6173, 0.4298, 0.4428], ["O", 0.5188, 0.9292, 0.6785], ["O", 0.5976, 0.5957, 0.8628], ["Ti", 0.5639, 0.6999, 0.5918], ["O", 0.3453, 0.5854, 0.8178], ["O", 0.2558, 0.8721, 0.3871], ["Ti", 0.6356, 0.0252, 0.7968], ["O", 0.1685, 0.7269, 0.6211], ["O", 0.3023, 0.5732, 0.2703], ["Y", 0.7278, 0.5948, 0.6854], ["O", 0.0563, 0.8855, 0.5871], ["Y", 0.2621, 0.7122, 0.5395], ["O", 0.7567, 0.3816, 0.8695], ["O", 0.7181, 0.1541, 0.6129], ["O", 0.666, 0.7684, 0.6639], ["O", 0.2231, 0.146, 0.4549], ["O", 0.6913, 0.3966, 0.72], ["Ti", 0.4423, 0.6555, 0.4544], ["O", 0.9972, 0.1304, 0.6782], ["Ti", 0.4223, 0.0413, 0.3977], ["O", 0.1936, 0.2162, 0.3155], ["Y", 0.3216, 0.0427, 0.7901], ["O", 0.46, 0.8138, 0.4815], ["Ti", 0.1471, 0.3443, 0.6601], ["O", 0.4041, 0.6593, 0.3717], ["Y", 0.3267, 0.3902, 0.775], ["Ti", 0.5713, 0.679, 0.3403], ["Y", 0.6488, 0.4525, 0.5365], ["O", 0.2451, 0.484, 0.7111], ["Y", 0.6346, 0.4081, 0.8107], ["O", 0.4086, 0.6974, 0.6124], ["H", 0.1304, 0.7302, 0.2191], ["H", 0.2681, 0.2038, 0.3005], ["H", 0.3215, 0.5615, 0.2315], ["H", 0.8529, 0.1968, 0.2284], ["H", 0.428, 0.9328, 0.8823], ["H", 0.0508, 0.5927, 0.9165], ["H", 0.4188, 0.6143, 0.8462], ["H", 0.1283, 0.2579, 0.8612]]}, "definitions": "The barrier for holes is the channel's valence edge less the insulator's, and that for electrons is the insulator's conduction edge less the channel's. By our own rule, the glass's valence edge passes over one filled level for every 20 anions, which in oxides usually puts it 0.2 to 0.7 eV under the highest, and with nitrogen can put it further. Its conduction edge passes over up to as many empty levels that are spread over fewer than ten atoms.", "run_times": ["r²SCAN and HSE06 on the channel in our DFT code, 2 runs (3 to 12 atoms): 8 to 30 s each on 16 vCPUs (AMD EPYC, Intel Xeon).", "melt, quench and vibrations of the glass with PET-MAD, 6 runs (100 atoms): 2,021 to 2,573 s each on 4 vCPUs (AMD EPYC).", "r²SCAN relaxation of the glass in our DFT code, 6 runs (100 atoms): 117 to 569 s each on 16 vCPUs (AMD EPYC, Intel Xeon).", "levels of the glass in our DFT code, once with HSE06 and twice with dielectric-dependent PBE0, 6 runs (100 atoms): 233 to 410 s each on 16 vCPUs (AMD EPYC, Intel Xeon).", "melt and quench of the film with PET-MAD, 16 runs (120 atoms): 960 to 2,424 s each on 4 vCPUs (AMD EPYC, Intel Xeon).", "relaxation of the sheet on the film with PET-MAD and D3, 16 runs (156 atoms): 257 to 1,316 s each on 4 vCPUs (AMD EPYC, Intel Xeon).", "r²SCAN+rVV10 relaxation of the stack in our DFT code, 15 runs (156 atoms): 80 to 132 s each on 16 vCPUs (AMD EPYC, Intel Xeon).", "r²SCAN+rVV10 relaxation of the stack in our DFT code, with no result as it stopped with an error, 2 runs: 105 to 126 s each on 16 vCPUs (AMD EPYC)."]}